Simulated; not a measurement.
{"formula": "Cu3(TeO3)Cl3", "space_group": "P-1", "property": "orbital make-up of the electronic states", "method": {"name": "r²SCAN+U (U = 3 eV on Cu), with Löwdin's projections of the states", "program": "our DFT code", "known_error": "In our tests on eleven compounds of Cr to Ni, VASP's U, which acts on other orbitals than our DFT code's, gave the d states 1 to 9 points more of the valence edge, in one made the lowest empty state another band's, and moved the d states' centre up by up to 0.4 eV and the anion's p down by up to 0.6 in the five where those were compared, while another choice of orbitals often changes a share by 10 to 60% of itself."}, "notes": ["Our DFT code projects the states on free atoms' orbitals, made orthogonal by Löwdin's method, and our own script averages over energy, so counts and shares are approximate.", "A shell's centre is the mean energy of the middle 80% of its filled states, over all its element's atoms, and its marks are the means around their 10% and 90% points. Its count includes its share of the bonds, so a formally empty shell has one too.", "What a shell has below the lowest energy that is counted, as in the 2s bands of N, O and F, is left out, so its count can be short.", "Energies are from the valence-band top, and states are counted down to −12 eV, or −17 for Te 5s. A shell may have gaps between its marks, so its centre is a mean and needn't be a level. Weight in a distant band can pull a mark far out, and the centre too.", "The U lowers the filled states of the shell that it acts on and raises the empty ones, so these figures depend on its size.", "The shares of the highest filled and the lowest empty state are means over any states that are degenerate with them. Those within 0.3 eV can differ, since a flatter band nearby can outweigh that state.", "The rest of the states lies in shells that aren't named, such as most elements' outer s, or in no orbital, as between the atoms. Most metals' empty p shells aren't projected on, so their neighbours' counts and shares take in part of that weight.", "These states are calculated without spin–orbit coupling, which would split Te 5p.", "The remaining notes are on the crystal's structure and ground state.", "In our tests on ten oxides and oxychlorides of divalent Cu, the gap in r²SCAN with a U missed measured ones by 0.4 eV on average, and was from 1.0 too narrow to 0.4 too wide.", "r²SCAN+U can choose the wrong magnetic order, or give one to a crystal that really has none."], "caution": "The crystal's structure or ground state is in some doubt; see the notes after the results.", "values": {"filled_shells": {"Cu 3d": {"electrons_per_atom": 9.4, "centre_eV": -3.24, "lower_mark_eV": -5.7, "upper_mark_eV": -0.5}, "O 2p": {"electrons_per_atom": 5.1, "centre_eV": -4.25, "lower_mark_eV": -7.6, "upper_mark_eV": -1.8}, "Te 5s": {"electrons_per_atom": 1.4, "centre_eV": -9.41, "lower_mark_eV": -11.4, "upper_mark_eV": -2.5}, "Te 5p": {"electrons_per_atom": 1.9, "centre_eV": -5.34, "lower_mark_eV": -7.4, "upper_mark_eV": -2.2}, "Cl 3p": {"electrons_per_atom": 5.6, "centre_eV": -2.94, "lower_mark_eV": -5.0, "upper_mark_eV": -0.7}}, "shares_within_0.3_eV_of_the_valence_band_top_percent": {"Cu 3d": 64, "Cl 3p": 33, "O 2p": 1, "the rest": 2}, "shares_within_0.3_eV_of_the_conduction_band_bottom_percent": {"Cu 3d": 63, "O 2p": 17, "Cl 3p": 11, "Te 5p": 4, "the rest": 5}, "shares_of_the_highest_filled_state_percent": {"Cu 3d": 60, "Cl 3p": 37, "the rest": 2}, "shares_of_the_lowest_empty_state_percent": {"Cu 3d": 63, "O 2p": 15, "Cl 3p": 11, "Te 5p": 5, "the rest": 6}}, "structure": {"cell": {"a": 6.254, "b": 6.246, "c": 9.485, "alpha": 81.67, "beta": 74.48, "gamma": 79.97}, "sites": [["Cu", "2i", 0.0311, 0.3843, 0.3638], ["Cu", "2i", 0.1578, 0.3734, 0.9037], ["Cu", "2i", 0.3134, 0.9548, 0.6387], ["O", "2i", 0.0067, 0.905, 0.6641], ["O", "2i", 0.0726, 0.6609, 0.4187], ["O", "2i", 0.3811, 0.9699, 0.4209], ["Te", "2i", 0.2429, 0.8691, 0.2932], ["Cl", "2i", 0.211, 0.4638, 0.1195], ["Cl", "2i", 0.261, 1.0041, 0.8793], ["Cl", "2i", 0.3847, 0.5189, 0.6886]], "relaxed_in": "r²SCAN+U (U = 3 eV on Cu)", "starting_structure": "a calculated one from the Open Quantum Materials Database"}, "ground_state": {"method": "r²SCAN+U", "program": "our DFT code", "energy_above_hull_meV_per_atom": 0, "magnetic_order": "antiferromagnetic"}, "notes_on_the_results": {"notes": ["The remaining notes are on the crystal's structure and ground state.", "The electrons with a U may settle in several states, and this is the lowest that a search found in this cell."]}, "run_times": {"this_property": ["Our DFT code, r²SCAN+U single point with density of states (40 atoms, 4×4×4 k-mesh, 252-point k-mesh for the density of states, spin-polarised): 3.7 min on 16 vCPUs (AMD EPYC)."]}}